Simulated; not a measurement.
{"formula": "Y3SnS6", "space_group": "Cmc2_1", "property": "plasma frequency and Fermi velocity", "method": {"name": "r²SCAN", "program": "The DFT code and BoltzTraP2 26.3.1", "known_error": "In our tests on 28 metals, its plasma frequencies missed the measured ones by 13% in the median and were mostly too high, most of all in the magnets Fe and FeSn, at 1.7 and 2.6 times the measured."}, "notes": ["BoltzTraP2 interpolated the bands from 539 irreducible k-points. The sums over the Fermi surface are at 300 K, without spin–orbit coupling. The plasma frequency is Drude's, unscreened. All electrons are taken to have one mean free path λ, which isn't calculated. Correlations that make electrons heavier are left out."], "caution": "Some of these results are doubtful; see the notes after them.", "values": {"plasma_frequency_eV": 1.1, "rms_fermi_velocity_1e5_m_per_s": 2.93, "resistivity_times_mean_free_path_1e-16_ohm_m2": 136, "lowest_plasma_frequency_eV": 0.2, "highest_plasma_frequency_eV": 1.89, "resistivity_times_mean_free_path_along_best_axis_1e-16_ohm_m2": 48.0, "resistivity_times_mean_free_path_along_worst_axis_1e-16_ohm_m2": null}, "structure": {"cell": {"a": 10.649, "b": 13.264, "c": 6.684}, "sites": [["Y", "4a", 0, 0.0961, 0], ["Y", "8b", 0.1877, 0.397, 0.0985], ["Sn", "4a", 0, 0.3283, 0.6093], ["S", "4a", 0, 0.2695, 0.2461], ["S", "4a", 0, 0.4903, 0.8656], ["S", "8b", 0.1648, 0.0304, 0.2951], ["S", "8b", 0.1649, 0.2363, 0.8073]], "relaxed_in": "r²SCAN", "starting_structure": "a calculated one from the Alexandria database"}, "ground_state": {"method": "r²SCAN", "program": "dft", "energy_above_hull_meV_per_atom": 68, "magnetic_order": "none"}, "notes_on_the_results": {"notes": ["The plasma frequency is 1.89 eV along c, 0.21 along a and 0.20 along b, with a root mean square of 1.10. On their own k-mesh, these sums have 0.13 states per eV and atom at the Fermi level.", "The resistivity times λ is 48.0 × 10⁻¹⁶ Ω m² along c, 1600 along a and 1800 along b, with a harmonic mean of 136. A product of over 999 isn't given as a value, since it is only rough, and the k-mesh's noise can make it far too low.", "A plasma frequency under 0.2 eV may be mostly the k-mesh's noise.", "Its free electrons move almost only along one direction. Such a metal often opens a gap by a Peierls distortion, which needs a larger cell or less symmetry than the relaxation allows.", "In this method it has few carriers, whose number rests on a slight overlap of the bands, so these figures are only rough.", "The remaining notes are on the crystal's structure and ground state.", "The ground state's bands, in r²SCAN, touch or overlap only slightly, and that functional can close a real gap."]}, "run_times": {"this_property": ["r²SCAN single point with band energies, 7 runs (20 atoms, 90 k-points): from 15 s (bands at 39 k-points) to 3.4 min (bands at 320 k-points) on 16 vCPUs, summing to 11 min.", "BoltzTraP2, band interpolation and Boltzmann transport, 4 runs (20 atoms, 2 bands): from 2 s (39 irreducible k-points) to 2 s (539 irreducible k-points) on 4 vCPUs (Intel Xeon), summing to 8 s.", "Together these used 2.8 vCPU-hours."]}}